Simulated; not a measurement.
{"formula": "CdIn2F8", "space_group": "C2/m", "property": "spin–orbit splittings at the band edges", "method": {"name": "r²SCAN with spin–orbit coupling", "program": "dft", "known_error": "In our tests on 11 semiconductors with no atom heavier than tellurium, r²SCAN's split-off energies were typically 5% under the measured ones (in Carrier and Wei, arXiv:cond-mat/0403409), while its gaps are usually too narrow, and its spin splittings have had only one test against measurement (Sakano et al., arXiv:1205.3005)."}, "notes": ["The bands, and so the gap, were made self-consistent with spin–orbit coupling, with no atom moved.", "The crystal has an inversion, which with time reversal keeps every level twofold, so no band's spins are split.", "Coordinates of k are in the reciprocal axes of the conventional cell.", "The remaining notes are on the crystal's structure and ground state.", "The gap of a halide in r²SCAN is typically 25 to 35% too narrow, by our tests."], "values": {"r²SCAN_gap_without_the_coupling_eV": 4.25, "r²SCAN_gap_with_the_coupling_eV": 4.24, "valence_top_at": "near k = (0.17, 0, 0.33)", "conduction_bottom_at": "Γ", "valence_spin_splitting_meV": 0, "valence_spin_splitting_coefficient_α_eV_Å": 0, "conduction_spin_splitting_meV": 0, "conduction_spin_splitting_coefficient_α_eV_Å": 0}, "structure": {"cell": {"a": 8.874, "b": 6.705, "c": 5.402, "beta": 103.12}, "sites": [["Cd", "2a", 0, 0, 0], ["In", "4i", 0.3195, 0, 0.5569], ["F", "4i", 0.1877, 0, 0.8178], ["F", "4i", 0.4385, 0, 0.2636], ["F", "8j", 0.143, 0.1922, 0.3201]], "relaxed_in": "r²SCAN", "starting_structure": "a calculated one from the Alexandria database"}, "ground_state": {"method": "r²SCAN", "program": "dft", "energy_above_hull_meV_per_atom": 38, "magnetic_order": "none"}, "notes_on_the_results": {"notes": ["Without the coupling, neither edge is a threefold level that lies clear of the other bands, so no split-off energy is given."]}, "run_times": {"this_property": ["r²SCAN+SOC single point with band energies (11 atoms, 64 k-points, with a search for the band edges over many further k-points): 15 s on 16 vCPUs (Intel Xeon)."]}}